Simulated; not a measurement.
{"formula": "Fe2Rh3Ir4", "space_group": "C2/m", "property": "electric field gradients and quadrupole couplings", "method": {"name": "r²SCAN", "program": "dft", "known_error": "These runs use the DFT code's usual PAW data, as the ground state did."}, "notes": ["The gradients are for atoms at rest. Vzz is the tensor's principal value of largest size. A coupling is the size of eQVzz/h, for the isotope's tabulated quadrupole moment Q (Stone, IAEA, INDC(NDS)-0833, 2021). A site's number counts its element's sites in the structure's order.", "Spin–orbit coupling is left out, which can move the gradients at and beside Ir. In our tests it moved some heavy elements' by next to nothing, and Bi's in Bi₂Se₃ by over half.", "The gradients are those of the magnetic state, whose order, uneven filling of the orbitals or slight distortion can give a site a gradient or an asymmetry that the structure's symmetry forbids. Where it makes a site's atoms differ, the largest is given. An NQR line leaves out the hyperfine field of that order, which would split it.", "The remaining notes are on the crystal's structure and ground state.", "r²SCAN puts the magnetic metals Cr, Fe and Co too low in energy beside many of their compounds, so one that has been made can seem unstable, most of all where that element is among its competing phases.", "r²SCAN can give a metal moments that are too large, or that the real one lacks, and can choose the wrong order."], "caution": "Some of these results are doubtful; see the notes after them.", "structure": {"cell": {"a": 14.116, "b": 2.71, "c": 7.177, "beta": 115.63}, "sites": [["Fe", "4i", 0.3381, 0, 0.9969], ["Rh", "2a", 0, 0, 0], ["Rh", "4i", 0.1531, 0, 0.6901], ["Ir", "4i", 0.183, 0, 0.3337], ["Ir", "4i", 0.4792, 0, 0.663]], "relaxed_in": "r²SCAN", "starting_structure": "a calculated one from the Alexandria database"}, "values": {"sites": {"Fe": {"Vzz_1e21_V_per_m2": -2.38, "asymmetry": 0.67}, "Rh1": {"Vzz_1e21_V_per_m2": 2.67, "asymmetry": 0.79}, "Rh2": {"Vzz_1e21_V_per_m2": -1.63, "asymmetry": 0.75}, "Ir1": {"Vzz_1e21_V_per_m2": -2.98, "asymmetry": 0.03, "Vzz_axis": "at 31° to its shortest bond (to Fe)", "isotope": "191Ir", "quadrupole_coupling_size_MHz": 58.7, "highest_NQR_line_MHz": 29.4}, "Ir2": {"Vzz_1e21_V_per_m2": -1.69, "asymmetry": 0.4, "Vzz_axis": "at 86° to its shortest bond (to Ir)", "isotope": "191Ir", "quadrupole_coupling_size_MHz": 33.4, "highest_NQR_line_MHz": 17.1}}}, "ground_state": {"method": "r²SCAN", "program": "dft", "energy_above_hull_meV_per_atom": 46, "magnetic_order": "antiferromagnetic"}, "notes_on_the_results": {"notes": ["At Ir2, a coarser mesh of k-points changes the gradient by 12%.", "By Löwdin's projections in the DFT code, Ir1's d orbitals hold 7.91 electrons, and dxy + dx²−y² − (dxz + dyz)/2 − dz² is −0.13, with z along the axis of Vzz; Ir2's d orbitals hold 7.88 electrons, and dxy + dx²−y² − (dxz + dyz)/2 − dz² is −0.10, with z along the axis of Vzz. These counts move charge from anions to cations, so they compare only between sites with like neighbours, and to about 0.03 electron. A positive imbalance makes Vzz more positive, but uneven p orbitals, which aren't counted, often outweigh it.", "The gradient at Ir1 and Ir2 is less sure than the known error says.", "At Fe, Rh1 and Rh2, a coarser mesh of k-points may change the gradient by up to a quarter, or by 0.04 × 10²¹ V/m² where it is small."]}, "run_times": {"this_property": ["r²SCAN single point with electric field gradients (18 atoms, 875 k-points, spin-polarised): 6.2 min on 16 vCPUs (Intel Xeon).", "r²SCAN single point with electric field gradients on a coarser k-mesh as a check (18 atoms, 400 k-points, spin-polarised): 2.8 min on 16 vCPUs (Intel Xeon).", "r²SCAN single point (18 atoms, 400 k-points, spin-polarised): 74 s on 16 vCPUs (AMD EPYC).", "Together these used 2.7 vCPU-hours."]}}